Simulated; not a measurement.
{"formula": "Ta9VO25", "space_group": "I-4", "property": "elastic stiffness", "method": {"name": "r²SCAN, from the stresses under strains of about 1% with the atoms relaxed, at 0 K", "program": "dft", "known_error": "In our tests of r²SCAN on semiconductors and insulators without moments, the bulk modulus was typically 6% from the measured one (167 crystals), and the shear modulus 4%, mostly too high (57)."}, "notes": ["The constants are the independent ones, in Voigt's notation, with x along a and y in the plane of a and b.", "The first three moduli are a polycrystal's, as Hill's means of Reuss's and Voigt's bounds, and they give the sound speeds and the Debye temperature. The hydrostatic bulk modulus is a single crystal's, in the limit of zero pressure. The minimum conductivity is Cahill's estimate of what vibrations alone would carry in the same solid fully disordered, at high temperature, and isn't the crystal's.", "An elastically stable crystal can still have unstable vibrations.", "The values leave out spin–orbit coupling.", "The remaining notes are on the crystal's structure and ground state.", "In our tests on thirteen oxides of pentavalent V, the gap in r²SCAN was from 13% narrower than the measured one to 30% wider, and more often wider."], "structure": {"cell": {"a": 15.733, "c": 3.828}, "sites": [["Ta", "2a", 0, 0, 0], ["Ta", "8g", 0.1033, 0.2201, 0.9982], ["Ta", "8g", 0.1184, 0.6764, 0.997], ["V", "2c", 0, 0.5, 0.25], ["O", "2b", 0, 0, 0.5], ["O", "8g", 0.0113, 0.7211, 0.9953], ["O", "8g", 0.0521, 0.1157, 0], ["O", "8g", 0.0562, 0.4274, 0.4887], ["O", "8g", 0.1128, 0.2524, 0.4973], ["O", "8g", 0.1475, 0.6585, 0.5023], ["O", "8g", 0.1766, 0.7833, 0.0066]], "relaxed_in": "r²SCAN", "starting_structure": "a calculated one from the Materials Project"}, "values": {"bulk_modulus_GPa": 186, "shear_modulus_GPa": 82.8, "young_modulus_GPa": 216, "poisson_ratio": 0.31, "elastically_stable": true, "elastic_constants_GPa": {"C11": 316, "C12": 95.7, "C13": 123, "C33": 369, "C44": 55.4, "C66": 135, "C16": -66.6}, "density_g_per_cm3": 7.29, "hydrostatic_bulk_modulus_GPa": 185, "bulk_modulus_bounds_GPa": [185, 187], "shear_modulus_bounds_GPa": [72.6, 93.1], "universal_anisotropy_index": 1.4, "bulk_over_shear_modulus": 2.24, "young_moduli_along_x_y_z_GPa": [210, 210, 296], "linear_compressibilities_along_x_y_z_per_TPa": [2.02, 2.02, 1.37], "longitudinal_sound_speed_km_per_s": 6.38, "transverse_sound_speed_km_per_s": 3.37, "mean_sound_speed_km_per_s": 3.77, "debye_temperature_K": 471, "minimum_lattice_thermal_conductivity_W_per_m_K": 1.3}, "ground_state": {"method": "r²SCAN", "program": "dft", "energy_above_hull_meV_per_atom": 0, "magnetic_order": "none"}, "run_times": {"this_property": ["r²SCAN relaxation in a fixed cell for the elastic constants, 5 runs (35 atoms, 40 k-points): from 45 s (3 steps) to 6.1 min (9 steps) on 16 vCPUs (AMD EPYC), summing to 21 min."]}}